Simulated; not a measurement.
{"fragment": "CH3", "formula": "CH3", "covered_by": "Cl*, 14 in the cell, or 9.1 a nm²", "face": "NbSi₂(10-12)", "about": "Part of a network of reactions for the thermal atomic layer deposition of NbSi2 on itself. The slab was cut from the crystal at rev-vdW-DF2's lattice (a = 4.810, c = 6.607 Å), and is 7.6 Å thick, with its lowest 52% of atoms held and Si outermost. In rev-vdW-DF2 it had the lowest surface energy, by only 1 to 3%, of 24 endings of 6 low-index faces that aren't polar, each in its smallest cell, at chemical potentials midway between those of the film's equilibria with its two neighbouring solids. In rev-vdW-DF2's tests of this slab with Cl, CO and an adatom, a finer k-mesh than the energies' moved an energy of adsorption by up to 0.006 eV (0.5%), a wider cell (where the site was the same) by 0.01 eV (1.0%), and more held layers by 0.03 eV (2.5%), where the percentages are of those energies' mean size.", "method": "Plane-wave PAW DFT in our DFT code. rev-vdW-DF2 made the structures and vibrations, from starts that learned potentials proposed, and r²SCAN+rVV10, optB88-vdW and RPBE are single points on those structures. optB88-vdW is close kin to rev-vdW-DF2, so their agreement shows little. RPBE has no dispersion, so it binds large fragments too weakly, to the slab and to each other. A star marks what is adsorbed. Energies are electronic, with no zero-point energy unless they say so. PET-MAD ran with D3 dispersion. The slab is Nb27Si60, with its lowest 45 atoms held, in a cell of 1.53 nm² by 25 Å, with a dipole correction. Its k-mesh is 2×2 shifted for structures and 3×3 shifted for energies, which are extrapolated from a Gaussian smearing of 0.2 eV. Each energy had a search for lower electronic states. rev-vdW-DF2's also tested for a magnet, and the other methods have spin only where it found one. In a bond or a structure the slab's atoms are marked (s) and the layer's (l), and z is from the slab's highest atom under the layer alone. Atoms count as bonded within 1.22 times the sum of their covalent radii plus 0.1 Å, and hollows of different stacking aren't told apart. Wavenumbers are with the slab held still, so by the reduced mass the stretch of a bond to one of its atoms is too low, by up to about half where that atom is much the lighter. The layer is held still too, so the stretch of a heavy atom's bond to one of its light atoms can be several times too low. The layer's copies are spectators, and whatever the equation names is added to them. Every structure has that same count, which stay whole on the slab but are arranged anew, and its energy is taken against the layer alone, as its own search arranged it, which needn't be the lowest way. What is added can squeeze the spectators into the rest of a small cell, which can cost more than on a wide face at this coverage. Only a metal atom that is added, bare or in a complex, may bond to spectators, and not if one of its ligands is their like. Any other bond to one counts as another species, and so as another step. Whether such a layer would form, or last at a process's temperature, isn't tested here.", "the_layer_alone_in_rev-vdW-DF2": {"copies_by_their_bonds": {"Cl to 1 Nb and 1 Si": 9, "Cl to 1 Si": 4, "Cl to 2 Nb": 1}, "it_rebuilds_the_face": "It moves atoms of the slab by up to about 1.6 Å."}, "known_errors": ["Against 9 binding energies of H, O and small molecules on Ru, Rh and Ir, derived from measurements, the mean absolute error was 0.33 eV (29% of the mean size) in rev-vdW-DF2, 0.49 (43%) in r²SCAN+rVV10, 0.33 (29%) in optB88-vdW and 0.29 (25%) in RPBE. In rev-vdW-DF2, all of them were too strong. RPBE's error is mostly that of NH₃ and two alkanes, which it binds too weakly or not at all. In rev-vdW-DF2, 7 differences between them of over 0.2 eV (0.61 on average) were 25% off, and 100% had the right sign. So rev-vdW-DF2 missed our pass mark (0.2 eV and 25%, with differences under 50% off and 85% right in sign). Trends between faces are barely tested. No measured case had a halogen, a precursor or a large ligand, or was on Mo or a compound.", "That check is of clean faces. Among spectators only two values were checked, water's binding among O on Ru and CO's barrier to burning among O on Rh (with 0.44 of a layer, against the measured 0.5), and the mean absolute error was 0.18 eV (20% of the mean size) in rev-vdW-DF2, 0.33 (37%) in r²SCAN+rVV10, 0.18 (21%) in optB88-vdW and 0.27 (30%) in RPBE. These are too few for a pass.", "A lower arrangement may exist. A fragment that is no step's reactant has seldom had such a start.", "Of 161 random states and tops on covered faces, a search twice as long from another seed found one lower by over 0.1 eV for 29 (18%), by 1.12 eV at most, and only a higher one for 25. It found one for 1 of the 2 that had none.", "In 14 random cases with no spin in the narrower cells, VASP's r²SCAN+rVV10 gave the saddles' heights over their two ends within 0.008 eV of this program's on average (1.0% of their mean size), and 0.04 eV at worst."], "search": "The learned potential PET-MAD relaxed 118 starts, and then 64 changes to the lowest. Some were set aside, as it bonded to a spectator (8 starts); a spectator rose out of contact with the slab (8 starts); one of the slab's atoms left its site (4 starts). Another learned potential relaxed the lowest again. DFT relaxed 4 of the proposed structures.", "reaction": "CH3(g) → CH3*", "its_energy_eV": {"covered": {"rev-vdW-DF2": -2.11, "r²SCAN+rVV10": -1.93, "optB88-vdW": -2.12, "RPBE": -1.3, "range": "0.82 eV, 44% of their mean size (0.19 eV without RPBE)", "signs": "agree"}, "clean": {"rev-vdW-DF2": -2.55, "r²SCAN+rVV10": -2.52, "optB88-vdW": -2.48, "RPBE": -2.03}}, "rise_from_the_clean_face_eV": {"rev-vdW-DF2": 0.44, "r²SCAN+rVV10": 0.59, "optB88-vdW": 0.36, "RPBE": 0.73, "range": "0.37 eV, 70% of their mean size (0.23 eV without RPBE)", "signs": "agree"}, "in_rev-vdW-DF2": {"bonded": "C to 1 Si", "bonded_on_the_clean_face": "C to 1 Nb and 1 Si; H to 1 Nb", "bonds_to_the_slab_Å": {"C1–Si(s)": [1.87]}, "own_bonds_Å": {"C1–H2": 1.1, "C1–H3": 1.09, "C1–H4": 1.1}, "bader_charge_e": -0.58, "bader_charges_e": {"C1": -0.75, "H2": 0.06, "H3": 0.08, "H4": 0.04}, "work_function_eV": {"the_layer_alone": 5.21, "with_it": 5.2}, "to_the_nearest_spectators_Å": ["H3–Cl(l) 2.45", "H2–Cl(l) 2.89", "C1–Cl(l) 3.00"], "structure_Å": "C1 0.00 0.00 1.83; H2 0.02 0.91 2.43; H3 0.96 -0.52 1.89; H4 -0.80 -0.66 2.20; Si(s) -0.41 0.45 0.06; Cl(l) 2.70 -1.78 0.70; Cl(l) 0.90 3.56 1.69; Cl(l) -2.12 1.74 0.62"}, "notes_on_the_results": {"doubts": ["CH3*, with the layer, moves an atom of the slab by about 1.7 Å, so it doesn't simply lie on the face as that was cut."]}, "run_times": ["a search for a fragment's layers with the learned potential PET-MAD (107 atoms): 3,596 s on 16 vCPUs (AMD EPYC).", "anneals by molecular dynamics, and relaxations with a learned potential, and not DFT (101 atoms): 86 s on one shared H100.", "relaxations with a learned potential, and not DFT, 2 runs (101 to 105 atoms): 1 s each on one shared H100.", "rev-vdW-DF2 relaxation of a slab in our DFT code, 9 runs (101 to 105 atoms): 80 to 343 s each on 16 vCPUs (AMD EPYC, Intel Xeon).", "rev-vdW-DF2 single point on a slab in our DFT code, with a search for lower electronic states, 4 runs (101 to 105 atoms): 35 to 376 s each on 16 vCPUs (AMD EPYC, Intel Xeon).", "a search for a fragment's poses with the learned potential PET-MAD (91 atoms): 229 s on 16 vCPUs (Intel Xeon).", "a search for a fragment's poses among spectators with the learned potential PET-MAD (105 atoms): 722 s on 16 vCPUs (AMD EPYC).", "r²SCAN+rVV10 single point on a slab in our DFT code, with a search for lower electronic states, 2 runs (101 to 105 atoms): 184 to 215 s each on 16 vCPUs (AMD EPYC, Intel Xeon).", "optB88-vdW single point on a slab in our DFT code, with a search for lower electronic states, 2 runs (101 to 105 atoms): 52 to 71 s each on 16 vCPUs (AMD EPYC).", "RPBE single point on a slab in our DFT code, with a search for lower electronic states, 2 runs (101 to 105 atoms): 27 to 87 s each on 16 vCPUs (AMD EPYC, Intel Xeon).", "rev-vdW-DF2 force constants of an adsorbate by finite differences in our DFT code (105 atoms): 908 s on 16 vCPUs (Intel Xeon)."]}